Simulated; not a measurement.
{"formula": "CoSnF6", "space_group": "R-3", "property": "Mössbauer parameters", "of": {"nucleus": "119Sn"}, "method": {"name": "r²SCAN", "program": "dft", "known_error": "In our tests its isomer shifts missed 27 measured ones by 0.12 mm/s on average, and its splittings were typically a quarter off, and too large for tin(II)."}, "notes": ["The parameters are for atoms at rest. They are calculated without the U, on the structure and in the magnetic order that r²SCAN+U gave. The splitting has the sign of eQVzz, for the excited nucleus's tabulated quadrupole moment Q of −132 mb (Stone, IAEA, INDC(NDS)-0833, 2021).", "The hyperfine field rests on the calculated magnetic order, leaves out its orbital and dipolar parts, and isn't given as a value. At Sb in Pd₂MnSb it was 15% too large (Phys. Rev. C 13, OSTI 7362589).", "The isomer shift is against CaSnO₃ or SnO₂, from the density at the nucleus by a straight line that is fitted to measured shifts. How well it ranks similar crystals hasn't been tested.", "Spin–orbit coupling is left out, which can move the gradients at and beside Sn. In our tests it moved some heavy elements' by next to nothing, and Bi's in Bi₂Se₃ by over half.", "The gradients are those of the magnetic state, whose order, uneven filling of the orbitals or slight distortion can give a site a gradient or an asymmetry that the structure's symmetry forbids.", "The remaining notes are on the crystal's structure and ground state.", "In our tests on five chlorides and bromides, the gap in r²SCAN with a U was up to 1.5 eV too narrow. We have tested no fluoride, whose gap may be several eV too narrow.", "r²SCAN+U can choose the wrong magnetic order, or give one to a crystal that really has none."], "caution": "The crystal's structure or ground state is in some doubt; see the notes after the results.", "structure": {"cell": {"a": 5.176, "c": 13.853}, "sites": [["Co", "3a", 0, 0, 0], ["Sn", "3b", 0, 0, 0.5], ["F", "18f", 0.0066, 0.373, 0.2489]], "relaxed_in": "r²SCAN+U (U = 2.3 eV on Co)", "starting_structure": "a calculated one from the Materials Project"}, "values": {"sites": {"Sn": {"isomer_shift_mm_per_s": -0.3, "quadrupole_splitting_mm_per_s": 0.06, "Vzz_1e21_V_per_m2": -0.74, "asymmetry": 0, "Vzz_axis": "along c", "contact_hyperfine_field_T": null}}}, "ground_state": {"method": "r²SCAN+U", "program": "dft", "energy_above_hull_meV_per_atom": 0, "magnetic_order": "antiferromagnetic"}, "notes_on_the_results": {"notes": ["At Sn the calculation gives a contact hyperfine field of zero.", "By Löwdin's projections, Sn's valence shell holds 0.71 s and 1.18 p electrons, of which the p orbital along the axis of Vzz holds 0.40 electrons, and the two across it 0.39 each on average. These counts move charge from anions to cations, so they compare only between sites with like neighbours, and to about 0.03 electron. So small an imbalance says little about the gradient. In a few test crystals an s electron was worth about +3.6 mm/s of shift, and a p electron −0.4.", "The remaining notes are on the crystal's structure and ground state.", "The electrons with a U may settle in several states, and this is the lowest that a search found in this cell."]}, "run_times": {"this_property": ["r²SCAN single point (16 atoms, 49 k-points, spin-polarised): 24 s on 4 vCPUs (AMD EPYC).", "r²SCAN single point, 2 runs (16 atoms, 196 k-points, spin-polarised): 14 to 18 s each on 16 vCPUs.", "r²SCAN single point with electric field gradients (16 atoms, 196 k-points, spin-polarised): 8 s on 16 vCPUs (AMD EPYC).", "Together these used 12 vCPU-minutes."]}}